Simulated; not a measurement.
{"material": "amorphous La₆₆Si₂₂Hf₁₂ oxide", "family": "amorphous high-κ oxides", "design": {"base": "La", "second": "Si", "second_percent": 22, "third": "Hf", "third_percent": 12, "fourth": null, "fourth_percent": 0, "nitrogen": 0}, "nominal_atomic_percent": {"Hf": 4.49, "La": 24.72, "O": 62.55, "Si": 8.24}, "method": "One cell of this glass, which learned potentials quenched from the melt and DFT then relaxed. One cell's values scatter about the glass's. Springs kept the hot anions from pairing. So fast a quench leaves more disorder than a real glass has, and the composition may really crystallise or unmix. VASP then calculated the cells in r²SCAN+rVV10 at one k-point, without spin. A cell counts as relaxed if no force is over 0.15 eV/Å. A learned potential proposes how the ions follow a strain or a field, and directions in which it slides are pinned. That can leave one cell's modulus a fifth too high. The moduli are Voigt's averages, an upper bound. Neighbours are counted within 1.32 times the cation's usual distance to its three nearest anions, and their means are over the cations. The mean bond length averages each kind of bond's median. The formation energy is from the elements' crystals and molecules, whose runs had their own cutoff and k-meshes, with no correction. The electrons' responses are plain r²SCAN's. The spectrum is of independent electrons on a finer mesh, with the empty bands raised by HSE06's shift. Tauc's line is fitted where α is 30,000 to 200,000 per cm, and no gap is given where it ends well below the cells' lowest transitions. The index is at 633 nm, from ε∞ in a finite field, with that spectrum's dispersion.", "check_against_measurements": {"summary": "Against measurements on dense films and bulk glasses of oxides and oxynitrides, this method's mean error, and its root-mean-square error in a change, were: density 1% low and 5% (45 cases); Young's modulus 18% low and 21% (29 cases); index 1% high and 3% (34 cases); dielectric constant κ 3% low and 37% (76 cases); Tauc gap 13% low and 23% (31 cases, and 1 with no value). Over amorphous materials of all sorts, they were 1% high and 2% for 50 bond lengths, and 1% high and 13% for 53 coordination numbers. No formation energy or thermal conductivity was compared.", "properties": {"density": {"bar": "met", "least_change_taken_as_resolved": "12%"}, "Young's modulus": {"bar": "missed, with an error in a change of 21% (23% among films), against a bar of 11% and 64% for predicting no change", "least_change_taken_as_resolved": "26%"}, "refractive index": {"bar": "missed, with an error in a change of 4.1% among films, against a bar of 3.5% and 19% for predicting no change", "least_change_taken_as_resolved": "7%"}, "dielectric constant κ": {"bar": "missed, with an error in a change of 37% (45% among films), against a bar of 15% and 90% for predicting no change", "least_change_taken_as_resolved": "57%"}, "Tauc gap": {"bar": "missed, with an error in a change of 23%, against a bar of 9% and 39% for predicting no change", "least_change_taken_as_resolved": "26%"}, "mean bond length": {"bar": "missed, with an error in a change of 2.7% among films, against a bar of 2% and 22% for predicting no change", "least_change_taken_as_resolved": "4%"}, "mean coordination number": {"bar": "missed, with an error in a change of 13% (15% among films), against a bar of 10% and 69% for predicting no change", "least_change_taken_as_resolved": "17%"}}}, "known_limit": "In the comparison with measurements, five of nine films with much La or Zr had a calculated κ of 1.6 to 1.8 times the measured one, though two of LaLuO₃ had a third too little. So a rise in κ that comes from adding either may not be real.", "atoms_in_the_cell": {"Hf": 4, "La": 24, "O": 60, "Si": 8}, "density_g_per_cm3": 5.96, "youngs_modulus_gpa": 89.414, "mean_coordination": 6.167, "mean_bond_length_angstrom": 2.324, "formation_energy_ev_per_atom": -3.599, "bulk_modulus_gpa": 80.343, "shear_modulus_gpa": 34.01, "failures": [], "structure_from_the_learned_potential": {"cubic_cell_side_angstrom": 11.373, "positions_angstrom": {"Hf": [[10.538, 1.559, 8.515], [1.768, 4.815, 4.981], [2.247, 2.962, 7.513], [2.629, 3.396, 11.1]], "La": [[5.957, 4.156, 0.421], [8.661, 1.532, 3.016], [2.011, 10.819, 7.874], [7.675, 11.144, 9.971], [4.039, 2.523, 3.441], [1.921, 8.266, 11.098], [7.612, 0.168, 6.126], [0.238, 5.231, 9.292], [3.806, 0.048, 11.33], [10.155, 9.316, 4.631], [8.077, 5.054, 8.624], [0.181, 6.11, 2.501], [6.174, 10.336, 2.602], [7.517, 6.51, 3.324], [3.951, 6.653, 2.881], [6.288, 7.947, 11.198], [1.808, 7.531, 6.798], [10.021, 5.312, 5.786], [10.184, 8.763, 8.599], [5.062, 5.793, 6.577], [2.517, 9.952, 3.114], [0.335, 1.597, 4.802], [5.397, 2.39, 8.397], [11.211, 11.298, 0.338]], "O": [[3.653, 6.777, 8.246], [5.577, 4.555, 4.364], [9.918, 6.368, 8.06], [5.442, 5.394, 9.716], [1.864, 10.308, 0.945], [0.842, 7.63, 9.091], [0.182, 11.288, 9.409], [1.83, 2.109, 2.985], [3.361, 9.141, 5.729], [5.714, 8.898, 6.994], [6.766, 3.788, 6.648], [4.285, 0.467, 2.342], [9.457, 1.451, 5.123], [4.282, 2.399, 10.509], [6.411, 0.403, 8.213], [8.409, 9.137, 6.645], [2.485, 2.942, 5.424], [9.175, 0.299, 7.995], [10.389, 9.305, 2.087], [9.593, 4.257, 10.864], [8.233, 10.666, 4.0], [5.946, 6.146, 1.532], [0.685, 1.498, 7.165], [3.936, 3.992, 7.62], [2.736, 5.286, 10.309], [7.211, 6.773, 7.215], [5.481, 10.488, 4.891], [10.82, 6.467, 0.021], [3.96, 3.705, 1.381], [0.171, 9.278, 6.822], [7.797, 8.543, 1.663], [0.969, 3.943, 1.038], [8.548, 11.102, 1.288], [2.886, 10.004, 9.765], [2.271, 5.074, 3.11], [7.947, 2.781, 1.017], [3.244, 6.19, 5.341], [5.521, 7.787, 4.636], [1.708, 1.648, 0.45], [9.463, 9.474, 10.989], [9.631, 1.628, 10.503], [7.437, 8.761, 9.03], [8.087, 6.272, 10.774], [5.959, 10.384, 11.345], [0.563, 6.575, 5.03], [9.925, 3.482, 8.161], [3.366, 1.308, 7.86], [11.314, 4.049, 4.365], [8.171, 4.35, 4.438], [4.51, 8.865, 2.126], [10.866, 1.776, 1.986], [9.438, 7.072, 4.297], [9.133, 5.597, 1.809], [4.077, 7.367, 10.793], [6.582, 2.12, 4.471], [7.427, 3.02, 9.928], [1.154, 4.812, 7.076], [0.657, 10.729, 4.202], [1.892, 7.678, 2.142], [1.419, 3.086, 9.41]], "Si": [[9.376, 5.766, 0.242], [6.815, 3.656, 4.999], [0.94, 2.461, 1.7], [8.7, 2.868, 10.967], [7.204, 8.388, 7.453], [3.984, 6.165, 9.69], [4.987, 9.085, 5.522], [9.042, 9.516, 1.23]]}}, "structure_relaxed_by_dft": {"cubic_cell_side_angstrom": 11.339, "positions_angstrom": {"Hf": [[10.517, 1.539, 8.495], [1.764, 4.793, 4.976], [2.231, 2.944, 7.51], [2.623, 3.39, 11.074]], "La": [[5.95, 4.164, 0.402], [8.639, 1.535, 3.011], [2.021, 10.762, 7.844], [7.661, 11.119, 9.938], [4.025, 2.55, 3.407], [1.923, 8.214, 11.06], [7.589, 0.17, 6.109], [0.224, 5.204, 9.281], [3.79, 0.045, 11.268], [10.128, 9.308, 4.634], [8.045, 5.038, 8.603], [0.14, 6.138, 2.532], [6.16, 10.321, 2.604], [7.495, 6.516, 3.33], [3.939, 6.589, 2.85], [6.266, 7.939, 11.172], [1.786, 7.507, 6.779], [9.98, 5.279, 5.787], [10.137, 8.766, 8.581], [5.048, 5.777, 6.548], [2.509, 9.907, 3.082], [0.342, 1.591, 4.79], [5.384, 2.4, 8.389], [11.176, 11.269, 0.351]], "O": [[3.653, 6.772, 8.201], [5.539, 4.544, 4.346], [9.883, 6.354, 8.041], [5.448, 5.36, 9.636], [1.848, 10.268, 0.912], [0.84, 7.623, 9.065], [0.199, 11.239, 9.396], [1.816, 2.124, 2.97], [3.335, 9.119, 5.713], [5.686, 8.849, 6.984], [6.735, 3.76, 6.627], [4.284, 0.49, 2.314], [9.434, 1.428, 5.136], [4.288, 2.401, 10.515], [6.402, 0.419, 8.183], [8.379, 9.109, 6.597], [2.494, 2.913, 5.418], [9.167, 0.238, 7.995], [10.368, 9.274, 2.088], [9.564, 4.248, 10.828], [8.209, 10.634, 3.983], [5.959, 6.134, 1.532], [0.693, 1.475, 7.136], [3.916, 3.983, 7.604], [2.72, 5.249, 10.225], [7.21, 6.731, 7.13], [5.463, 10.474, 4.898], [10.787, 6.471, 0.025], [3.942, 3.775, 1.371], [0.16, 9.255, 6.794], [7.772, 8.52, 1.674], [0.949, 3.963, 1.021], [8.518, 11.08, 1.284], [2.901, 9.926, 9.718], [2.252, 5.041, 3.102], [7.913, 2.772, 1.024], [3.23, 6.175, 5.309], [5.502, 7.77, 4.611], [1.687, 1.654, 0.449], [9.43, 9.444, 10.951], [9.617, 1.614, 10.479], [7.432, 8.705, 8.992], [8.053, 6.258, 10.738], [5.941, 10.365, 11.3], [0.565, 6.544, 5.021], [9.885, 3.458, 8.133], [3.339, 1.3, 7.934], [11.273, 4.025, 4.373], [8.144, 4.347, 4.429], [4.514, 8.827, 2.09], [10.809, 1.793, 1.985], [9.455, 7.062, 4.25], [9.095, 5.578, 1.815], [4.075, 7.292, 10.784], [6.562, 2.113, 4.424], [7.407, 2.988, 9.893], [1.147, 4.786, 7.065], [0.684, 10.704, 4.196], [1.872, 7.672, 2.165], [1.376, 3.06, 9.393]], "Si": [[9.345, 5.758, 0.248], [6.786, 3.645, 4.975], [0.914, 2.483, 1.69], [8.678, 2.854, 10.938], [7.186, 8.344, 7.412], [3.983, 6.127, 9.634], [4.965, 9.061, 5.51], [9.018, 9.49, 1.232]]}}, "run_times": ["melt and quench on the learned potential PET-MAD-S 1.6 (with VASP's single points, to correct its pressure), 6 runs (96 to 99 atoms): 7,627 to 10,432 s each on 4 vCPUs (AMD EPYC).", "r²SCAN+rVV10 relaxation in VASP, 6 runs (96 to 99 atoms): 382 to 938 s each on 16 vCPUs (AMD EPYC, Intel Xeon).", "r²SCAN response to a field in VASP, 4 runs (96 to 99 atoms): 1,567 to 4,006 s each on 16 vCPUs (AMD EPYC, Intel Xeon).", "r²SCAN+rVV10 force constants in VASP, 4 runs (96 to 99 atoms): 718 to 2,783 s each on 16 vCPUs (AMD EPYC, Intel Xeon).", "r²SCAN+rVV10 elastic constants in VASP, 6 runs (96 to 99 atoms): 2,077 to 3,615 s each on 16 vCPUs (AMD EPYC, Intel Xeon).", "HSE06 levels in VASP, 4 runs (96 to 99 atoms): 435 to 586 s each on 16 vCPUs (AMD EPYC, Intel Xeon).", "r²SCAN optical spectrum in VASP, 4 runs (96 to 99 atoms): 935 to 1,255 s each on 16 vCPUs (AMD EPYC, Intel Xeon).", "r²SCAN response to a field in VASP (again, by damped steps, as the Born charges had missed their sum rule) (96 atoms): 4,084 s on 16 vCPUs (AMD EPYC)."]}